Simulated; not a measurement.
{"formula": "HfFeSi2", "space_group": "Immm", "property": "surface energy and work function", "of": {"face": "(0 1 1)", "terminations": ["half a plane of Hf, with Si at 0.24 Å beneath it as cut", "half a plane of Hf, with Si at 1.08 Å beneath it as cut"]}, "method": {"name": "r²SCAN on a slab", "program": "dft", "known_error": "In our r²SCAN tests on four faces of Fe and Ni, work functions were 0.25 to 1.0 eV too low, and Fe's mean surface energy matched measurement; other magnets' are untested."}, "notes": ["The slab was started in the crystal's magnetic order, and no other was tried at the face.", "The surface stress is rough: in our test on one face of a metal, it went from 0.8 to 1.9 N/m with the mesh and the thickness.", "The moments are sizes, for each element's outermost atoms, however deep those lie. Each is within a sphere whose radius is about 0.4 of its atom's shortest bond, so a change in that bond at the face changes the value by that alone.", "The cut leaves half of one plane on each side, and a face that ends in a whole plane can have very different values.", "The slab's two sides differ, so its energy and stress are their means, and any pair of numbers is in the order of the terminations.", "The slab is bare and stoichiometric. A learned potential (PET-OMat) chose its cut and starting positions, from which r²SCAN relaxed it, with its middle held. A reconstruction may have been missed, and no other thickness was tried.", "The values leave out spin–orbit coupling.", "The remaining notes are on the crystal's structure and ground state.", "r²SCAN puts the magnetic metals Cr, Fe and Co too low in energy beside many of their compounds, so one that has been made can seem unstable, most of all where that element is among its competing phases.", "r²SCAN can give a metal moments that are too large, or that the real one lacks, and can choose the wrong order."], "caution": "Some of these results are doubtful; see the notes after them.", "values": {"mean_surface_energy_J_per_m2": 2.17, "work_function_eV": [4.27, 4.29], "mean_tensile_surface_stress_averaged_over_directions_N_per_m": 2.0, "outer_atoms_move_out_from_slab_middle_A": [{"Hf": -0.13}, {"Hf": -0.37}], "moment_within_spheres_of_topmost_atoms_μB": [{"Fe": 2.45}, {"Fe": {"least": 2.19, "greatest": 2.63}}], "their_moment_within_spheres_in_the_crystal_μB": [{"Fe": 1.19}, {"Fe": 1.82}]}, "structure": {"cell": {"a": 5.048, "b": 7.787, "c": 17.048}, "sites": [["Hf", "4i", 0, 0, 0.1418], ["Hf", "8l", 0, 0.261, 0.4056], ["Fe", "4g", 0, 0.2535, 0], ["Fe", "8k", 0.25, 0.25, 0.25], ["Si", "4e", 0.2566, 0, 0], ["Si", "4f", 0.2599, 0.5, 0], ["Si", "4i", 0, 0, 0.3001], ["Si", "4j", 0.5, 0, 0.2114], ["Si", "8l", 0, 0.3506, 0.1358]], "relaxed_in": "r²SCAN", "starting_structure": "a calculated one from the Materials Project", "slab": {"atoms": 96, "thickness_A": 14.2, "surface_cell": {"a": 5.05, "b": 18.74, "gamma": 90.0}}}, "ground_state": {"method": "r²SCAN", "program": "dft", "energy_above_hull_meV_per_atom": 2, "magnetic_order": "antiferromagnetic", "kind_of_order_is_decided_in_this_method": false}, "notes_on_the_results": {"notes": ["Those differ slightly, which adds to the error of any difference between the runs, and can by itself fail a check.", "The cut breaks 16.9 Hf–Si (2.71 to 2.86 Å), 14.8 Fe–Si (2.32 to 2.47 Å), 8.5 Hf–Fe (2.94 to 3.00 Å), 3.2 Hf–Hf (3.22 to 3.24 Å) and 2.1 Si–Si (2.33 Å) bonds per nm², for the two new faces together.", "Another cut of this face gives 2.13 J/m², as the mean of its two sides.", "The remaining notes are on the crystal's structure and ground state.", "The magnetic order is undecided, since the lowest states are too close to rank with confidence."]}, "run_times": {"this_property": ["The learned potential PET-OMat, first guess at the structure, which DFT may not use (48 atoms): 10 s on 4 vCPUs (AMD EPYC).", "The learned potential PET-OMat, screening and relaxations of candidate slabs, 3 runs (at most 96 atoms): from 94 s (1 face) to 2.5 min (4 faces) on 16 vCPUs, summing to 5.8 min.", "r²SCAN relaxation in a fixed cell, 5 runs (spin-polarised, cell with vacuum): from 3.8 min (48 atoms, 40 k-points, 5 steps) to 26 min (96 atoms, 24 k-points, 13 steps) on 16 vCPUs (AMD EPYC), summing to 70 min.", "r²SCAN single point, 9 runs (spin-polarised): from 4.1 min (48 atoms, 77 k-points, cell with vacuum) to 13 min (96 atoms, 33 k-points, cell with vacuum) on 16 vCPUs (AMD EPYC), summing to 74 min.", "r²SCAN relaxation in a fixed cell, with its SCF unconverged (96 atoms, 24 k-points, spin-polarised, cell with vacuum): 70 min on 32 vCPUs (AMD EPYC).", "r²SCAN relaxation in a fixed cell, out of memory (96 atoms, 24 k-points, spin-polarised, cell with vacuum): 7 s on 32 vCPUs (AMD EPYC).", "r²SCAN relaxation in a fixed cell (96 atoms, 24 k-points, spin-polarised, cell with vacuum, 6 steps): 3.6 h on 32 vCPUs (AMD EPYC).", "Together these used 193 vCPU-hours.", "These runs were for 6 cuts of its faces together."]}}